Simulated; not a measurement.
{"step": "TiI4* → TiI3* + I*", "covered_by": "Si*, 12 in the cell, or 8.8 a nm²", "face": "C54-TiSi₂(111)", "about": "Part of a network of reactions for the thermal atomic layer deposition of TiSi2 on itself. The slab was cut from the crystal at rev-vdW-DF2's lattice (a = 4.805, b = 8.267, c = 8.541 Å), and is 6.9 Å thick, with its lowest 42% of atoms held and Si outermost. In rev-vdW-DF2 it had the lowest surface energy of 26 endings of 9 low-index faces that aren't polar, each in its smallest cell, at chemical potentials midway between those of the film's equilibria with its two neighbouring solids. In rev-vdW-DF2's tests of this slab with Cl, CO and an adatom, a finer k-mesh than the energies' moved an energy of adsorption by up to 0.01 eV (1.1%), a wider cell (where the site was the same) by 0.006 eV (0.5%), and more held layers by 0.04 eV (3.5%), where the percentages are of those energies' mean size. The film is taken to be this form of the crystal, though it may grow in another, or be amorphous.", "method": "Plane-wave PAW DFT in our DFT code. rev-vdW-DF2 made the structures and vibrations, from starts that learned potentials proposed, and r²SCAN+rVV10, optB88-vdW and RPBE are single points on those structures. optB88-vdW is close kin to rev-vdW-DF2, so their agreement shows little. RPBE has no dispersion, so it binds large fragments too weakly, to the slab and to each other. A star marks what is adsorbed. Energies are electronic, with no zero-point energy unless they say so. PET-MAD ran with D3 dispersion. The slab is Ti24Si48, with its lowest 30 atoms held, in a cell of 1.36 nm² by 25 Å, with a dipole correction. Its k-mesh is 2×2 shifted for structures and 3×3 for energies, which are extrapolated from a Gaussian smearing of 0.2 eV. Each energy had a search for lower electronic states. rev-vdW-DF2's also tested for a magnet, and the other methods have spin only where it found one. In a bond or a structure the slab's atoms are marked (s) and the layer's (l), and z is from the slab's highest atom under the layer alone. Atoms count as bonded within 1.22 times the sum of their covalent radii plus 0.1 Å, and hollows of different stacking aren't told apart. Wavenumbers are with the slab held still, so by the reduced mass the stretch of a bond to one of its atoms is too low, by up to about half where that atom is much the lighter. The layer is held still too, so the stretch of a heavy atom's bond to one of its light atoms can be several times too low. The layer serves as the surface. Its atoms stay near their places in the lowest arrangement found in which all touch the slab, and none of the slab's moves by over about 1.8 Å. Each energy is taken against that layer alone. Whatever the equation names is added to the whole layer. Whether such a layer would form, or last at a process's temperature, isn't tested here. Each reactant and product is at its lowest found, in a cell of its own with the whole layer.", "the_layer_alone_in_rev-vdW-DF2": {"copies_by_their_bonds": {"Si to 4 Si and 2 Ti": 6, "Si to 2 Si and 1 Ti": 6}, "contacts_of_bonding_length_between_copies": {"Si–Si": 12}, "it_rebuilds_the_face": "It moves atoms of the slab by up to about 1.2 Å."}, "search": "The learned potential PET-MAD began 18 scans and 40 guesses with the bonds half made, and refined the lowest. DFT tried 3 of its lowest paths, and a lower one may exist. Moves between sites are taken to be faster than the step.", "known_errors": ["Against 15 barriers of small molecules on Ru, Rh, Ir and NiAl, derived from measurements (three are those of functionals that match molecular beams, one of them RPBE), the mean absolute error was 0.41 eV (46% of the mean size) in rev-vdW-DF2, 0.50 (55%) in r²SCAN+rVV10, 0.35 (39%) in optB88-vdW and 0.16 (18%) in RPBE. On average rev-vdW-DF2 put the 7 from the gas 0.56 eV (77%) too low, the 5 splittings on the surface 0.29 eV (31%) too low and the 3 recombinations 0.28 eV (22%) too high. In rev-vdW-DF2, 29 differences between them of over 0.2 eV (0.87 on average) were 58% off, and 86% had the right sign. So rev-vdW-DF2 missed our pass mark (0.2 eV and 25%, with differences under 50% off and 85% right in sign). RPBE met it. Trends between faces are barely tested. No measured case had a halogen, a precursor or a large ligand, or was on Mo or a silicide.", "In all 26 whole reactions that were checked against tabulated enthalpies (of metal halides, carbonyls and RuO₄), all four methods put the way from the gaseous precursor to the film too far uphill, by a mean 1.6 to 1.9 eV a molecule (47% to 57% of the mean size). Their spread doesn't show this error, and how it's shared among the steps is unknown.", "That check is of clean faces. Among spectators only two values were checked, water's binding among O on Ru and CO's barrier to burning among O on Rh (with 0.44 of a layer, against the measured 0.5), and the mean absolute error was 0.18 eV (20% of the mean size) in rev-vdW-DF2, 0.33 (37%) in r²SCAN+rVV10, 0.18 (21%) in optB88-vdW and 0.27 (30%) in RPBE. These are too few for a pass.", "A lower arrangement may exist. A fragment that is no step's reactant has seldom had such a start.", "Of 161 random states and tops on covered faces, a search twice as long from another seed found one lower by over 0.1 eV for 29 (18%), by 1.12 eV at most, and only a higher one for 25. It found one for 1 of the 2 that had none.", "In 14 random cases with no spin in the narrower cells, VASP's r²SCAN+rVV10 gave the saddles' heights over their two ends within 0.008 eV of this program's on average (1.0% of their mean size), and 0.04 eV at worst."], "outcome": "The top is a saddle that was converged on DFT's forces, with a negative curvature along its mode. DFT relaxations from its two sides gave the structures before and after it. Those could stop at 0.05 eV/Å, so either may be a shelf and no true minimum.", "top_above_the_reactants_eV": {"covered": {"rev-vdW-DF2": 0.17, "r²SCAN+rVV10": 0.13, "optB88-vdW": 0.22, "RPBE": 0.29, "range": "0.16 eV, 79% of their mean size (0.09 eV without RPBE)"}, "clean": {"rev-vdW-DF2": 0.03, "r²SCAN+rVV10": 0.07, "optB88-vdW": 0.02, "RPBE": 0.08}}, "top_above_the_free_molecule_eV": {"covered": {"rev-vdW-DF2": -0.76, "r²SCAN+rVV10": -0.79, "optB88-vdW": -0.82, "RPBE": 0.71, "range": "1.53 eV, 199% of their mean size (0.06 eV without RPBE)", "signs": "differ, but only by RPBE's"}, "clean": {"rev-vdW-DF2": -1.47, "r²SCAN+rVV10": -1.37, "optB88-vdW": -1.42, "RPBE": 0.22}}, "rise_of_the_top_from_the_clean_face_eV": {"rev-vdW-DF2": 0.71, "r²SCAN+rVV10": 0.58, "optB88-vdW": 0.6, "RPBE": 0.49, "range": "0.22 eV, 37% of their mean size (0.13 eV without RPBE)", "signs": "agree"}, "rates": {"about": "By transition-state theory, at kT/h over the highest in free energy of the top and the two sides, with no tunnelling, diffusion or count of equivalent paths. Where two fragments meet, a constant is per site, and is to be multiplied by both coverages. The adsorbate's atoms vibrate harmonically on a rigid slab, with imaginary modes and those under 50 cm⁻¹ raised to that, which understates the entropy of what is loosely bound. They leave out the layer's own vibrations and the entropy of its arrangements. The products apart have no energy here, so no rise to them is counted.", "°C": [200, 300, 400], "forward": {"rev-vdW-DF2_zero_point_change_to_the_top_eV": -0.01, "rev-vdW-DF2_prefactor_over_the_top_at_300_°C_per_s": "1.5e+12", "log10_rate_constant_per_s": {"rev-vdW-DF2": [10.4, 10.7, 10.9], "r²SCAN+rVV10": [10.9, 11.1, 11.3], "optB88-vdW": [9.9, 10.3, 10.6], "RPBE": [9.2, 9.7, 10.1], "range": [1.7, 1.4, 1.2], "range_without_RPBE": [1.0, 0.8, 0.7]}}, "from_the_gas": {"about": "Of an ideal gas that is trapped at every collision, and then either leaves or takes this step, on 15 sites a nm².", "collisions_per_site_and_s_at_10_Pa": [3400.0, 3100.0, 2900.0], "log10_chance_per_collision": {"rev-vdW-DF2": [0.0, 0.0, -0.2], "r²SCAN+rVV10": [0.0, 0.0, -0.1], "optB88-vdW": [0.0, 0.0, -0.1], "RPBE": [-13.3, -11.8, -10.7], "range": [13.3, 11.8, 10.6], "range_without_RPBE": [0.0, 0.0, 0.1]}}}, "in_rev-vdW-DF2": {"apart": {"TiI4*": "Ti to 1 Si", "I*": "I to 1 Si"}, "along_the_path": {"before": {"eV_against_the_top_on_the_structures_mesh": -0.05, "parting_Ti1–I2_Å": 2.97, "bonded": "Ti to 2 Si; I to 1 Si"}, "top": {"eV_against_the_top_on_the_structures_mesh": 0.0, "parting_Ti1–I2_Å": 3.54, "bonded": "Ti to 2 Si; I to 1 Si"}, "after": {"eV_against_the_top_on_the_structures_mesh": -0.3, "parting_Ti1–I2_Å": 4.92, "bonded": "Ti to 2 Si; I to 1 Si"}}, "at_the_top": {"bonds_to_the_slab_Å": {"Ti1–Si(l)": [2.64, 2.78], "I2–Si(l)": [2.53]}, "own_bonds_Å": {"Ti1–I3": 2.61, "Ti1–I4": 2.65, "Ti1–I5": 2.59}, "bader_charge_e": -0.17, "bader_charges_e": {"Ti1": 1.47, "I2": -0.38, "I3": -0.42, "I4": -0.45, "I5": -0.39}, "work_function_eV": {"the_layer_alone": 5.03, "with_it": 5.23}, "wavenumbers_cm-1": "39i 17 22 25 33 40 44 56 65 74 110 127 233 242 266", "structure_Å": "Ti1 0.00 0.00 3.10; I2 -3.35 1.14 3.28; I3 -1.18 -1.62 4.76; I4 0.16 2.55 3.79; I5 2.47 -0.68 3.48; Si(l) 0.57 0.70 0.46; Si(l) -0.47 -1.67 1.11; Si(l) -3.52 2.17 0.97"}}, "notes": ["On the clean face, the saddle's mode hardly changes the reacting Ti–I distance, so it's mainly another motion, such as a turn, a slide or an approach to the slab.", "In RPBE the reactant lies above the free molecule at this structure, so barriers and rates from that state mean little there."], "doubts": ["Some of these results are doubtful; see the notes after them."], "notes_on_the_results": {"doubts": ["In rev-vdW-DF2 2 of 5 starts of TiI4* on the clean face didn't stay as they were. The lowest of those became TiI3* + I*, 0.71 eV below the given state, which may be short-lived."]}, "run_times": ["a search for a fragment's layers with the learned potential PET-MAD (102 atoms): 2,171 s on 16 vCPUs (AMD EPYC).", "anneals by molecular dynamics, and relaxations with a learned potential, and not DFT (84 atoms): 143 s on one shared H100.", "relaxations with a learned potential, and not DFT (84 atoms): 1 s on one shared H100.", "rev-vdW-DF2 relaxation of a slab in our DFT code, 2 runs (84 atoms): 62 to 68 s each on 16 vCPUs (AMD EPYC).", "rev-vdW-DF2 single point on a slab in our DFT code, with a search for lower electronic states, 4 runs (84 to 89 atoms): 19 to 446 s each on 16 vCPUs (AMD EPYC).", "a search for a fragment's poses with the learned potential PET-MAD (89 atoms): 1,586 s on 16 vCPUs (Intel Xeon).", "a search for a step's saddles with the learned potential PET-MAD (89 atoms): 898 s on 16 vCPUs (AMD EPYC).", "rev-vdW-DF2 search for a saddle and its ends in our DFT code, with the learned potential PET-MAD choosing the steps (89 atoms): 576 s on 16 vCPUs (AMD EPYC).", "r²SCAN+rVV10 single point on a slab in our DFT code, with a search for lower electronic states, 2 runs (84 to 89 atoms): 125 to 333 s each on 16 vCPUs (AMD EPYC, Intel Xeon).", "optB88-vdW single point on a slab in our DFT code, with a search for lower electronic states, 2 runs (84 to 89 atoms): 71 to 100 s each on 16 vCPUs (Intel Xeon).", "RPBE single point on a slab in our DFT code, with a search for lower electronic states, 2 runs (84 to 89 atoms): 77 to 126 s each on 16 vCPUs (Intel Xeon).", "rev-vdW-DF2 force constants of an adsorbate by finite differences in our DFT code (89 atoms): 756 s on 16 vCPUs (Intel Xeon)."]}